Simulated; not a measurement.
{"formula": "BaPdSn2", "space_group": "Cmcm", "property": "electric field gradients and quadrupole couplings", "method": {"name": "r²SCAN", "program": "our DFT code", "known_error": "In our tests on 74 crystals, 83 quadrupole couplings of various elements lay typically 10% from the measured ones, and within 25% four times in five, though small ones can be far off."}, "notes": ["The gradients are for atoms at rest. Vzz is the tensor's principal value of largest size. A coupling is the size of eQVzz/h, for the isotope's tabulated quadrupole moment Q (Stone, IAEA, INDC(NDS)-0833, 2021). A site's number counts its element's sites in the structure's order.", "Spin–orbit coupling is left out, which can move the gradients at and beside Sn. In our tests it moved some heavy elements' by next to nothing, and Bi's in Bi₂Se₃ by over half.", "The gradient at Pd is what is left of large parts that cancel. In our repeats of gradients over 0.3 × 10²¹ V/m² that passed our other checks, our DFT code's and VASP's sizes differed by over a quarter at 3 of 36 sites of Pd and 12 of 55 of Pt."], "caution": "Some of these results are doubtful; see the notes after them.", "values": {"sites": {"Ba": {"Vzz_1e21_V_per_m2": 3.55, "asymmetry": 0.57, "Vzz_axis": "along b", "isotope": "137Ba", "quadrupole_coupling_size_MHz": 20.3, "highest_NQR_line_MHz": 10.7}, "Pd": {"Vzz_1e21_V_per_m2": -2.6, "asymmetry": 0.59, "isotope": "105Pd", "quadrupole_coupling_size_MHz": 41.5, "highest_NQR_line_MHz": 11.7}, "Sn1": {"Vzz_1e21_V_per_m2": 7.88, "asymmetry": 0.37}, "Sn2": {"Vzz_1e21_V_per_m2": -13.6, "asymmetry": 0.34}}}, "structure": {"cell": {"a": 4.857, "b": 19.615, "c": 4.716}, "sites": [["Ba", "4c", 0, 0.1092, 0.25], ["Pd", "4c", 0, 0.3193, 0.25], ["Sn", "4c", 0, 0.457, 0.25], ["Sn", "4c", 0, 0.7496, 0.25]], "relaxed_in": "r²SCAN", "starting_structure": "a calculated one from the Open Quantum Materials Database"}, "ground_state": {"method": "r²SCAN", "program": "our DFT code", "energy_above_hull_meV_per_atom": 0, "magnetic_order": "none"}, "notes_on_the_results": {"notes": ["At Pd, Sn1 and Sn2, a coarser mesh of k-points may change the gradient by up to a quarter, or by 0.04 × 10²¹ V/m² where it is small."]}, "run_times": {"this_property": ["Our DFT code, r²SCAN single point with electric field gradients, 2 runs (8 atoms): 13 s (880 k-points) and 22 s (1,728 k-points) on 16 vCPUs (AMD EPYC)."]}}